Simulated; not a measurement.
{"formula": "Pd4GeSi", "space_group": "Pnma", "property": "relaxed structure and formation energy", "method": {"name": "r²SCAN", "program": "dft", "known_error": "On alloys and other crystals with few anions or none in our tests, it missed measured formation enthalpies by 0.05 eV per atom and volumes by 1.5% on average. Its competing phases and elements may have used any of our builds. Put on one zero, their energies agreed within 0.13 meV per atom in nine of ten, but about one magnetic run in fifty ended in another state."}, "notes": ["A learned potential took the relaxation's first steps, and DFT finished it. No distortion of lower symmetry was looked for, except any that an order of spins or orbitals brings, so the crystal may be unstable against one.", "The hull is built from a list of measured and predicted phases of these elements, in the same method. Most of those were relaxed by a learned potential and then loosely by DFT, which in a few left the potential's cell as it was.", "In our tests the cohesive energies of 22 transition metals missed by 0.4 eV per atom on average, and a compound carries its elements' errors in proportion.", "The states at the Fermi level are averaged over about 0.1 eV.", "A label such as Pd1 counts that element's sites, in the structure's order.", "The formation energy is relative to fcc Pd (ferromagnetic in r²SCAN, unlike the real metal; the moments lower that metal by about 10 meV per Pd atom), diamond Ge and diamond Si.", "Our list of phases has no other structure of this formula, so none was compared."], "structure": {"cell": {"a": 6.539, "b": 3.516, "c": 15.275}, "sites": [["Pd", "4c", 0.0095, 0.25, 0.0688], ["Pd", "4c", 0.0675, 0.25, 0.7882], ["Pd", "4c", 0.1109, 0.25, 0.3458], ["Pd", "4c", 0.1371, 0.25, 0.5473], ["Ge", "4c", 0.2447, 0.25, 0.1914], ["Si", "4c", 0.2524, 0.25, 0.9405]], "relaxed_in": "r²SCAN", "before_relaxation": {"source": "a calculated one from the Alexandria database", "space_group": "Pnma", "cell": {"a": 6.617, "b": 3.533, "c": 15.38}, "sites": [["Pd", "4c", 0.0099, 0.25, 0.0687], ["Pd", "4c", 0.0662, 0.25, 0.7882], ["Pd", "4c", 0.1117, 0.25, 0.3456], ["Pd", "4c", 0.1363, 0.25, 0.5484], ["Ge", "4c", 0.2457, 0.25, 0.191], ["Si", "4c", 0.2522, 0.25, 0.9408]]}}, "values": {"formation_energy_eV_per_atom": -0.618, "energy_above_hull_meV_per_atom": 2, "cohesive_energy_eV_per_atom": 4.78, "band_gap_eV": 0.0, "states_at_fermi_level_per_eV_per_atom": 0.21, "unenhanced_sommerfeld_coefficient_mJ_per_K2_per_mol_of_atoms": 0.49, "density_g_per_cm3": 9.96, "volume_Å3_per_atom": 14.63, "magnetic_order": "none", "dimensions_of_bonding": 3, "is_polar": false, "nearest_neighbours_Å": {"Pd–Ge": 2.42, "Pd–Si": 2.45}, "neighbours": {"Pd1": "1 Ge at 2.42 Å, 3 Si (2 at 2.46 and 1 at 2.52 Å) and 8 Pd at 2.74 to 3.01 Å [distorted cuboctahedron]", "Pd2": "4 Ge (2 at 2.60 and 2 at 2.71 Å), 1 Si at 2.62 Å and 6 Pd (2 at 2.85, 2 at 2.88 and 2 at 2.94 Å)", "Pd3": "2 Si at 2.45 Å, 2 Ge at 2.46 and 2.51 Å and 7 Pd at 2.88 to 2.94 Å", "Pd4": "3 Si (2 at 2.50 and 1 at 2.52 Å), 8 Pd at 2.90 to 3.08 Å and 2 Ge at 2.92 Å", "Ge": "9 Pd at 2.42 to 2.92 Å", "Si": "9 Pd at 2.45 to 2.62 Å"}, "shortest_distances_of_other_pairs_Å": {"Ge–Ge": 3.52, "Si–Si": 3.52, "Ge–Si": 3.83}, "lowest_mixture_of_other_formulas": [{"formula": "Pd6GeSi2", "space_group": "P-6", "share_of_atoms": 0.5, "formation_energy_eV_per_atom": -0.644, "structure_is_from": "our own calculations"}, {"formula": "Pd6Ge2Si", "space_group": "P-62m", "share_of_atoms": 0.5, "formation_energy_eV_per_atom": -0.595, "structure_is_from": "OQMD"}], "energy_above_that_mixture_meV_per_atom": 2}, "notes_on_the_results": {"notes": ["The relaxed crystal is itself among the listed phases, one from Alexandria.", "No lower state came from starting with parallel spins."]}, "run_times": {"relaxation_and_ground_state": ["The learned potential PET-MAD, first guess at the structure, which DFT may not use (24 atoms): 16 s on 4 vCPUs (Intel Xeon).", "r²SCAN single point, 5 runs (24 atoms): from 32 s (100 k-points, spin-polarised, light settings) to 2.3 min (288 k-points) on 4 vCPUs, summing to 4.9 min.", "r²SCAN relaxation, 2 runs (24 atoms): 1.8 min (108 k-points, 7 steps) and 2.0 min (288 k-points, 5 steps) on 4 vCPUs.", "r²SCAN single point with band energies (24 atoms, 140 k-points, bands at 142 k-points): 83 s on 4 vCPUs (AMD EPYC 9R45).", "Together these used 41 vCPU-minutes."]}}